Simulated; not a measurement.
{"formula": "SrTi11O20", "space_group": "P-1", "property": "band gap and magnetic moments under pressure", "method": {"name": "r²SCAN+U (U = 1.4 eV on Ti), from cells of slightly less and more volume with the shape and atoms relaxed, at 0 K", "program": "dft", "known_error": "In our tests of r²SCAN on nine mostly stiff crystals without moments, the gap's dE/d ln V was on average 1.0 eV from the measured one and its dE/dP 7 meV per GPa, though a soft crystal's error per GPa can be many times that, and those tests say nothing of a magnet's slopes."}, "notes": ["The remaining notes are on the crystal's structure and ground state.", "r²SCAN+U can choose the wrong magnetic order, or give one to a crystal that really has none.", "A U can give moments to a compound with one d electron that really has none, as it does the metal SrVO₃, and VO₂, whose ions really pair."], "structure": {"cell": {"a": 7.186, "b": 7.738, "c": 13.26, "alpha": 90.49, "beta": 92.9, "gamma": 103.87}, "sites": [["Sr", "2i", 0.0408, 0.1805, 0.2353], ["Ti", "2i", 0.1361, 0.3588, 0.7145], ["Ti", "2i", 0.1756, 0.5712, 0.072], ["Ti", "2i", 0.1766, 0.4224, 0.4863], ["Ti", "2i", 0.1912, 0.0616, 0.5688], ["Ti", "2i", 0.1843, 0.2841, 0.9184], ["Ti", "2i", 0.1857, 0.9248, 1.0007], ["Ti", "2i", 0.2013, 0.8073, 0.4206], ["Ti", "2i", 0.4623, 0.5682, 0.2911], ["Ti", "2i", 0.4832, 0.775, 0.6311], ["Ti", "2i", 0.4899, 0.0645, 0.7943], ["Ti", "2i", 0.4876, 0.7037, 0.8745], ["O", "2i", 0.0047, 0.8359, 0.5265], ["O", "2i", 0.0034, 0.321, 0.0279], ["O", "2i", 0.0044, 0.3971, 0.8267], ["O", "2i", 0.0042, 0.1202, 0.6699], ["O", "2i", 0.0022, 0.5527, 0.3976], ["O", "2i", 0.0257, 0.0445, 0.905], ["O", "2i", 0.3239, 0.6748, 0.5154], ["O", "2i", 0.3161, 0.9542, 0.6683], ["O", "2i", 0.3308, 0.8811, 0.8735], ["O", "2i", 0.3172, 0.3222, 0.6004], ["O", "2i", 0.3255, 0.5341, 0.9532], ["O", "2i", 0.3181, 0.3853, 0.3703], ["O", "2i", 0.3348, 0.1829, 0.027], ["O", "2i", 0.3383, 0.4519, 0.1697], ["O", "2i", 0.3407, 0.8256, 0.0994], ["O", "2i", 0.3343, 0.0523, 0.4517], ["O", "2i", 0.3374, 0.2569, 0.7969], ["O", "2i", 0.3457, 0.5832, 0.7348], ["O", "2i", 0.3588, 0.7643, 0.3044], ["O", "2i", 0.382, 0.1202, 0.2344]], "relaxed_in": "r²SCAN+U (U = 1.4 eV on Ti)", "starting_structure": "a calculated one from the Materials Project"}, "values": {"gap_slope_with_pressure_meV_per_GPa": -27.7, "gap_slope_with_log_volume_eV": 4.15, "least_direct_gap_slope_with_log_volume_eV": null, "log_moment_slope_with_log_volume": 0.28, "hydrostatic_bulk_modulus_GPa": 150}, "ground_state": {"method": "r²SCAN+U", "program": "dft", "energy_above_hull_meV_per_atom": 4, "band_gap_eV": 0.58, "magnetic_order": "antiferromagnetic"}, "notes_on_the_results": {"notes": ["With 2% less and more volume (steps of 0.02 in ln V), and the shape and atoms relaxed, in the same magnetic order, the pressure changes by +3.14 and −2.86 GPa, which is a bulk modulus of 150 GPa. Each 1% of volume changes a by 0.45%, b by 0.31% and c by 0.25%, and the angles too.", "The r²SCAN+U gap changes by −83 meV when squeezed and by +84 meV when stretched, so dE/d ln V is 4.15 eV and dE/dP is −27.7 meV per GPa.", "The least direct gap is given no slope, since the cell folds the bands of a smaller one.", "The integral of the spin density's size, which is 0.19 μB per atom, changes by −0.63% when squeezed and by +0.50% when stretched, so d ln m/d ln V is 0.28."]}, "run_times": {"this_property": ["r²SCAN+U relaxation in a fixed cell, 9 runs (128 atoms, 36 k-points, spin-polarised): from 12 min (5 steps) to 32 min (12 steps) on 32 vCPUs (AMD EPYC), summing to 3.2 h.", "r²SCAN+U single point with band energies, 3 runs (128 atoms, 36 k-points, bands at 22 k-points, spin-polarised): 4.5 to 6.4 min each on 16 vCPUs (AMD EPYC), summing to 17 min.", "Together these used 107 vCPU-hours."]}}